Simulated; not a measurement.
{"film": "amorphous In–Ga–Zn oxide (In:Ga:Zn = 1:3:2)", "defect": "one added H", "method": "Plane-wave PAW DFT in VASP 6.6.1, with the potentials In_d, Ga_d_GW, Zn, O and H, at 450 eV, in a periodic amorphous cell of about 72 metal atoms, made self-consistent at the one k-point (¼, ¼, ¼). Each run begins with a rough one in PBEsol, which in a charged cell gives a BRMIX warning, as it starts from neutral atoms. Every run is a single point at a structure that r²SCAN relaxed in our DFT code, in a cell that a learned potential had quenched. A defect's structure is a minimum from a search about one site. It needn't be the lowest there, nor its charge the stable one. The cell has one defect for about 100 O, and a uniform background cancels any charge. Its O are matched to the perfect film's by the least movement, which also names any vacant site, and a distance from the defect is from the nearest of that site and its H. r²SCAN and LAK are meta-GGAs, and HSE06 is a screened hybrid. A quadrupole coupling, as NMR sees it, is C_Q = eQV_zz/h, where V_zz is the largest principal value in size of the electric field gradient at the nucleus, with the atoms at rest and no spin. η is that tensor's asymmetry, from 0 to 1, and near 1 the sign of C_Q means little. Q is 2.85783 for ²H, −25.58 for ¹⁷O, 772 for ¹¹⁵In, 107 for ⁷¹Ga and 122 for ⁶⁷Zn, in mb (Pyykkö, Mol. Phys. 116, 1328, 2018), the last good to 8%. The cores are frozen, so their polarisation is left out. The atoms described are any H, any hydroxyl's O, the nearest metal to any H on metal and, where electrons are trapped, the nearby metal or pair of metals whose spheres gain most s electrons in r²SCAN. Beside an H, those must also match the metals that hold the electrons in our DFT code. If that leaves no O or no metal, the most changed one is added, which is that within 4 Å whose 1s level the defect moves most, up or down. In, Ga and Zn count as bonded to O within 2.65, 2.35 and 2.5 Å, and to H within 2.45, 2.2 and 2.25, and H to O within 1.3.", "film's_making": "The film is modelled by 8 cubic, periodic and stoichiometric cells of 168 atoms, with no surface and no hydrogen of their own. A learned potential cooled each from a melt, at 10 K/ps from 1,900 to 700 K, at no pressure. r²SCAN relaxed the cells to zero pressure, though a cube keeps a shear stress of about 1 GPa, and aged them: it put a vacancy (neutral, and +2) or a proton at each O, or a hydride beside each metal atom, relaxed, undid that and relaxed again, and kept any form that was over 0.04 eV lower with no O–O or metal–metal bond. A wider search can still find lower ones. A sputtered or ALD film isn't made so, and its structure may differ.", "known_errors": "Against PySCF's r²SCAN with all electrons in 11 small molecules, the gradients at In, Ga and Zn were on average 10 to 12% too small with the usual potentials, and 2 to 4% with semicore ones, which free the next s and p shells. With either they were about 4% too small at O, and 3% too large at H. In four cells of amorphous InGaZnO₄, semicore potentials raised In's by 10%, Ga's by 9% and Zn's by 4%. No value here is corrected for that. In five defects' cells with the usual potentials, a cutoff of 600 eV or four k-points moved an element's in r²SCAN by under 1% on average. No larger cell was tried, and no second code has repeated a film.", "lab_check": "Against seven measured couplings of Zn, Ga and O in crystalline oxides and hydroxides, r²SCAN's median miss was 20%, which misses our bar of 15%, LAK's 20% and HSE06's 18%. r²SCAN's were 20 to 26% too small at three Ga, 43% at the one Zn, and up to 17% too large at three O. With semicore potentials, which we tried afterwards, its median miss was 18%. We found none at In or H, or in a film.", "series": "Quadrupole couplings: added H atoms in amorphous In–Ga–Zn oxide (In:Ga:Zn = 1:3:2)", "cell": {"name": "cell 1, site 112", "atoms_with_no_defect": "In12 Ga36 Zn24 O96", "side_Å": 12.82, "film's_density_g/cm³": 5.48}, "charge": "+1", "hydrogen_is": "a hydroxyl", "atoms_within_4_Å_of_the_defect_or_described_below,_by_their_numbers_in_this_cell,_xyz_in_Å": "H 168: 0.00 0.00 0.00; O 74: -0.65 0.20 0.69; O 73: 2.08 0.69 0.83; O 123: -0.55 0.63 -2.23; Ga 47: -2.06 -1.00 0.68; O 147: 1.85 -1.02 -1.22; Zn 70: 0.54 1.03 2.23; Zn 64: 1.47 0.68 -2.24; Zn 53: -0.69 2.48 -1.39; Zn 61: -1.34 -1.21 -2.31; Ga 26: 2.77 -0.96 0.37; O 130: -2.32 -2.14 -0.78; O 101: -1.77 -2.15 2.06; O 112: 2.25 -2.03 1.74; O 135: 1.26 2.62 -2.00; O 155: -0.83 2.61 2.39; O 164: -2.50 2.62 -0.52; Ga 44: 1.64 -2.61 -2.05; O 76: -0.16 -2.81 -2.47; O 98: -3.66 -0.05 0.97; O 159: 0.52 -0.27 3.77; O 92: 0.10 -3.91 0.34", "about_this_form": ["The perfect film here is a lower form of the cell, to which the search for this defect led."], "nuclei": [{"nucleus": "²H of atom 168", "is": "a hydroxyl's H", "neighbours_(and_how_many_O_each_metal_has)": "nearest O at 0.968 and 2.35 Å; its O has Ga at 1.85 Å (4 O), Zn at 2.12 Å (5 O)", "C_Q_MHz": {"r²SCAN": 0.289, "LAK": 0.29, "HSE06": 0.291}, "η": {"r²SCAN": 0.08, "LAK": 0.08, "HSE06": 0.08}}, {"nucleus": "¹⁷O of atom 74", "is": "a hydroxyl's O", "neighbours_(and_how_many_O_each_metal_has)": "Ga at 1.85 Å (4 O), Zn at 2.12 Å (5 O); H at 0.968 Å", "from_the_defect_Å": 0.97, "in_the_perfect_film": "Ga at 1.81 Å (4 O), Zn at 1.99 Å (5 O), Zn at 2.03 Å (4 O)", "moved_from_there_Å": 0.36, "in_the_perfect_film_in_r²SCAN": {"C_Q_MHz": 5.86, "η": 0.78}, "C_Q_MHz": {"r²SCAN": 7.19, "LAK": 7.0, "HSE06": 7.33}, "η": {"r²SCAN": 0.74, "LAK": 0.83, "HSE06": 0.73}}, {"nucleus": "⁶⁷Zn of atom 53", "is": "the most changed metal within 4 Å", "neighbours": "O at 2.01, 2.04, 2.05, 2.19 and 2.33 Å; nearest metal Zn at 2.93 Å", "from_the_defect_Å": 2.93, "in_the_perfect_film": "O at 2.00, 2.03, 2.09 and 2.14 Å; nearest metal Zn at 2.78 Å", "moved_from_there_Å": 0.78, "in_the_perfect_film_in_r²SCAN": {"C_Q_MHz": 14.3, "η": 0.84}, "C_Q_MHz": {"r²SCAN": 26.3, "LAK": 27.0, "HSE06": 26.5}, "η": {"r²SCAN": 0.62, "LAK": 0.62, "HSE06": 0.64}}], "other_atoms_within_4_Å": {"columns": "the atom (and its neighbours), its distance from the defect in Å, C_Q in MHz in the perfect film in r²SCAN, the same here in r²SCAN, LAK and HSE06, and η here in r²SCAN", "rows": ["O 73 (Ga2Zn) 2.35 4.25 4.31 4.01 4.49 0.81", "O 123 (InZn3) 2.38 1.35 1.82 -1.68 1.93 0.97", "Ga 47 (4 O) 2.39 -20.4 9.0 8.9 9.3 0.49", "O 147 (Ga2Zn) 2.44 5.76 5.28 4.87 5.48 0.18", "Zn 70 (5 O) 2.52 -17.1 -5.3 -5.3 -5.0 0.06", "Zn 64 (4 O) 2.77 23.9 25.1 25.7 25.4 0.31", "Zn 61 (4 O) 2.93 17.0 -17.9 -18.0 -18.6 0.87", "Ga 26 (4 O) 2.95 27.0 25.8 25.8 26.8 0.36", "O 130 (InGaZn2) 3.25 -3.87 -3.64 -3.48 -3.78 0.58", "O 101 (GaZn3) 3.47 -2.30 -2.60 -2.47 -2.72 0.84", "O 112 (Ga2Zn) 3.50 4.17 4.04 3.70 4.23 0.86", "O 135 (InGaZn2) 3.53 2.22 2.08 1.99 2.20 0.35", "O 155 (Ga2Zn) 3.64 3.73 4.90 4.62 5.07 0.45", "O 164 (InGa2Zn) 3.66 2.21 2.91 2.68 3.07 0.57", "Ga 44 (4 O) 3.71 -10.8 -11.2 -11.2 -11.7 0.46", "O 76 (InGaZn2) 3.75 2.77 2.83 2.73 2.95 0.41", "O 98 (Ga2Zn) 3.79 5.12 5.46 5.14 5.63 0.55", "O 159 (InGaZn) 3.82 5.31 5.38 5.08 5.59 0.24", "O 92 (InGaZn) 3.93 4.93 4.95 4.60 5.14 0.42"]}, "run_times": ["r²SCAN ground state, with core levels and field gradients, in VASP, 2 runs (168 to 169 atoms): 760 to 1,125 s each on 16 vCPUs (AMD EPYC, Intel Xeon).", "LAK ground state, with core levels and field gradients, in VASP (169 atoms): 600 s on 16 vCPUs (Intel Xeon).", "HSE06 ground state, with core levels and field gradients, in VASP (169 atoms): 3,540 s on 16 vCPUs (AMD EPYC)."]}